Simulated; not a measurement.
{"formula": "Sr(N3)2", "space_group": "Fddd", "property": "the electronic and static permittivities, Born charges and optical vibrations at Γ", "method": {"name": "the dielectric response, starting from the crystal as relaxed in HSEsol", "program": "our DFT code", "run_in": "HSEsol", "as_run": ["Our DFT code calculated the response to a field and the vibrations at Γ by perturbation theory in HSEsol, for the relaxed crystal. The force constants come from a coarser k-mesh than usual, and are corrected by the change that r²SCAN shows between the two."], "by_quantity": ["birefringence: HSEsol, of the electrons alone, at long wavelengths; in size", "refractive index: HSEsol, of the electrons alone, at long wavelengths"], "in_general": "Perturbation theory gives the electronic permittivity and, except in most magnets, the Born charges. Where it can't take the ground state's functional, another stands in. Harmonic vibrations give the ions' part. Against measurements, r²SCAN's electronic permittivity was typically 5% off (HSE06's 2%), at worst 31% high or 66% low, and the top frequency 3%. Across 120 crystals, r²SCAN's static permittivity was typically 4% off below 20, and 21% above. Our DFT code gives the electrons' response and force constants. A repeat uses VASP. Our own scripts take slopes where runs give only forces or Berry phases, impose symmetry and sum rules, find the modes, and apply Gonze and Lee's formulas."}, "notes": ["Our DFT code calculated the response to a field and the vibrations at Γ by perturbation theory in HSEsol, for the relaxed crystal. The force constants come from a coarser k-mesh than usual, and are corrected by the change that r²SCAN shows between the two."], "values": {"electronic_permittivity": 2.85, "static_permittivity": 6.3, "refractive_index": 1.689, "birefringence": 0.369, "lowest_optical_vibration_at_Γ_in_cm⁻¹": 64, "highest_vibration_at_Γ_without_the_longitudinal_shift_in_cm⁻¹": 2245, "highest_vibration_at_Γ_with_the_longitudinal_shift_in_cm⁻¹": 2325}, "structure": {"origin_choice": 2, "cell": {"a": 6.061, "b": 11.463, "c": 11.724}, "sites": [["Sr", "8a", 0.125, 0.125, 0.125], ["N", "16g", 0.125, 0.125, 0.5001], ["N", "32h", 0.021, 0.3095, 0.9987]], "relaxed_in": "HSEsol", "starting_structure": "a measured one from the Crystallography Open Database"}, "notes_on_the_results": {"notes": ["Electronic permittivity ε∞, with the ions held: 3.42 along a, 2.94 along b and 2.19 along c, with a mean of 2.85. Well below the gap and above the vibrations, the mean gives a refractive index of 1.689, and the birefringence is 0.369.", "Born charges in e, as means over directions: Sr +2.77 (principal values +2.26, +2.79 and +3.25), N1 +1.39 (principal values +0.01, +0.08 and +4.09), N2 −1.39 (principal values −2.95, −0.78 and −0.44).", "Static permittivity, with the ions free and the cell held: 8.01 along a, 6.22 along b and 4.58 along c, with a mean of 6.27. Of the 3.42 that the ions add to the mean, 1.41 comes from the vibration at 181 cm⁻¹ (kinetic energy 52% N and 48% Sr), 0.76 from that at 158 cm⁻¹ (68% N and 32% Sr) and 0.68 from that at 145 cm⁻¹ (55% N and 45% Sr). The polar vibrations' mean frequency, weighted by what each adds and taken over inverse squares, is 173 cm⁻¹.", "Optical vibrations at Γ, without the longitudinal shift, run from 64 to 2245 cm⁻¹, and number 39. The lowest one's kinetic energy is 100% N, and the highest one's 100% N. With the field that a long polar wave brings, the highest frequency in any direction is 2325 cm⁻¹."]}, "run_times": {"this_calculation": ["Our DFT code, HSEsol DFPT Γ-point phonons with their ground state (14 atoms, 3×3×3 k-mesh): 5.0 min on 16 vCPUs (AMD EPYC).", "Our DFT code, r²SCAN DFPT Γ-point phonons with their ground state, 2 runs (14 atoms): 27 s (45 k-points) and 34 s (3×3×3 k-mesh) on 16 vCPUs (Intel Xeon).", "Our DFT code, HSEsol single point (14 atoms, 3×3×3 k-mesh): 46 s on 16 vCPUs (Intel Xeon).", "Our DFT code, HSEsol DFPT permittivity and Born charges with their ground state (14 atoms, 3×3×3 k-mesh, 4×4×4 k-mesh for the field's response in a reduced basis, 2×2×2 k-mesh for the exact exchange in that response): 13 min on 16 vCPUs (AMD EPYC).", "Together these used 5.3 vCPU-hours."]}}